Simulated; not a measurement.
{"formula": "NpBrCl2", "space_group": "Cc", "property": "Bader charges", "method": {"name": "r²SCAN+U (U = 1 eV on Np), with Bader's analysis of the density", "program": "our DFT code", "known_error": "In our tests on over 100 crystals, our DFT code's and VASP's mean charges of an element differed by 0.01 e in the median, and by about 0.3 e at most, in perchlorates, where our DFT code's match a calculation with all the electrons."}, "notes": ["A Bader charge is not an oxidation state: in a salt it's usually smaller, and in an alloy it also counts how the atoms share the space.", "Our own script averages the atoms' charges, and gives any maximum of the density on a bond between two like atoms of a non-metal or metalloid to those atoms.", "The values leave out spin–orbit coupling.", "The remaining notes are on the crystal's structure and ground state.", "The ground state's moments on neptunium are the spins alone, without the orbital moments that spin–orbit coupling brings. The real moments on neptunium, and their order, may be quite different, or they may vanish.", "With spin–orbit coupling a gap in r²SCAN+U is usually too narrow, so it needn't be nearer the real one than the gap without.", "r²SCAN+U can choose the wrong magnetic order, or give one to a crystal that really has none."], "caution": "The crystal's structure or ground state is in some doubt; see the notes after the results.", "values": {"mean_charges_e": {"Np": 2.09, "Br": -0.66, "Cl": -0.71}, "mean_basin_volumes_Å3": {"Np": 21.7, "Br": 42.0, "Cl": 36.2}}, "structure": {"cell": {"a": 6.877, "b": 11.929, "c": 7.381, "beta": 111.33}, "sites": [["Np", "4a", 0, 0.0929, 0], ["Br", "4a", 0.2529, 0.0814, 0.7581], ["Cl", "4a", 0.2544, 0.2477, 0.2528], ["Cl", "4a", 0.2747, 0.4313, 0.7392]], "relaxed_in": "r²SCAN+U (U = 1 eV on Np)", "starting_structure": "a calculated one from the Alexandria database"}, "ground_state": {"method": "r²SCAN+U", "program": "our DFT code", "energy_above_hull_meV_per_atom": 87, "magnetic_order": "ferromagnetic", "kind_of_order_is_decided_in_this_method": false}, "notes_on_the_results": {"notes": ["The basins leave out 3% of the cell, where the density is under 0.001 electrons per bohr³.", "The remaining notes are on the crystal's structure and ground state.", "The magnetic order is undecided, since the lowest states are too close to rank with confidence.", "The gap depends on the order: in r²SCAN+U and on the same k-points, another state, with opposed spins and no net moment, has a gap that is 0.33 eV wider."]}, "run_times": {"this_property": ["Our DFT code, r²SCAN+U single point with Bader charges (8 atoms, 192 k-points, spin-polarised): 85 s on 16 vCPUs (Intel Xeon)."]}}